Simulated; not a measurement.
{"formula": "Cu2ZnSiS4", "space_group": "Pc", "property": "point defect", "of": {"defect": "Si vacancy"}, "method": {"name": "r²SCAN supercell at one k-point, searched from several starting structures in PBEsol, corrected for its size, and set against HSE06's band edges", "program": "VASP 6.6.1, with our DFT code for the band edges and the permittivity, and pydefect 0.10.1 for the correction", "known_error": "This sort of defect wasn't checked systematically, but donors' levels deeper than 0.1 eV were 0.4 eV from measured ones on average, and anion vacancies' 0.6 eV; formation energies were 0.5 eV off for Schottky and Frenkel pairs, nearly all in halides, and a like calculation of neutral oxygen vacancies was 0.8 eV off."}, "notes": ["Charges from +4 to −4 were calculated, in a supercell of 64 atoms whose images lie 11.5 Å apart. There, at one mean-value k-point, away from Γ, VASP relaxed 67 defect structures with PBEsol, and then, with r²SCAN, the best at each charge that the defect held. A relaxation stops, often at its first step in the second functional, once it is predicted to gain under 4 meV more in the first or 8 meV in the second, and that gain is counted. One that runs out of steps may have up to 50 meV left. The size correction (after Kumagai and Oba) uses a static permittivity of 8.5 to 9.0 by axis.", "The remaining notes are on the crystal's structure and ground state.", "r²SCAN puts Cu's and Ag's filled d levels too high, so such a compound's gap is typically 0.6 to 1.1 eV too narrow, and can close."], "values": {"host_band_gap_eV": 3.05, "stable_charges": null, "transition_levels": [{"charges": "+2/-1", "above_valence_band_eV": null, "below_conduction_band_eV": null}, {"charges": "-1/-2", "above_valence_band_eV": null, "below_conduction_band_eV": null}, {"charges": "-2/-3", "above_valence_band_eV": null, "below_conduction_band_eV": null}, {"charges": "-3/-4", "above_valence_band_eV": null, "below_conduction_band_eV": null}], "formation_energy_with_fermi_level_at_valence_band_top_eV": {"+2": null, "+1": 3.11, "-1": null, "-2": null, "-3": null, "-4": null}, "formation_energy_with_fermi_level_in_mid_gap_eV": null, "growth_for_these_energies": {"favours_the_defect": "most", "chemical_potentials_from_elements_at_0_K_eV": {"Si": -1.4}, "in_equilibrium_with": ["solid SiS₂ from the Materials Project", "solid ZnS from the Materials Project", "solid Cu₃SiS₄ from Alexandria"]}, "opposite_growth": {"chemical_potentials_from_elements_at_0_K_eV": {"Si": -0.15}, "in_equilibrium_with": ["solid Cu₄Si from our own calculations", "solid SiS₂ from the Materials Project", "solid ZnS from the Materials Project"], "adds_to_formation_energy_eV": 1.26}, "unpaired_electrons": {"+2": 0, "-1": null, "-2": null, "-3": null, "-4": null}}, "structure": {"cell": {"a": 6.112, "b": 6.368, "c": 9.575, "beta": 129.64}, "sites": [["Cu", "2a", 0, 0.1542, 0], ["Cu", "2a", 0.2458, 0.329, 0.7508], ["Zn", "2a", 0.747, 0.3254, 0.2467], ["Si", "2a", 0.5033, 0.1732, 0.499], ["S", "2a", 0.1566, 0.175, 0.5034], ["S", "2a", 0.3762, 0.3297, 0.2586], ["S", "2a", 0.6209, 0.1424, 0.9947], ["S", "2a", 0.8625, 0.3263, 0.7397]], "relaxed_in": "r²SCAN", "starting_structure": "a calculated one from the Materials Project"}, "ground_state": {"method": "r²SCAN", "program": "our DFT code", "energy_above_hull_meV_per_atom": 0, "magnetic_order": "none"}, "notes_on_the_results": {"notes": ["Aligned by the mean electrostatic potential, HSE06's valence-band top lies 0.75 eV below r²SCAN's, and its conduction-band bottom 0.15 eV above r²SCAN's, whose gap is 2.15 eV with the supercell's settings. Unless it is said below, a deep level stays put while those edges move, so its depth changes by that edge's shift.", "At a charge of −4, its 4 nearest S (at first 2.15 Å away) move by under 0.05 Å on average. At a charge of −3, with one unpaired electron and 51% of the atoms' spin on three S and two Cu, its 4 nearest S (at first 2.15 Å away) move by under 0.05 Å on average. At a charge of −2, with two unpaired electrons, its 4 nearest S (at first 2.15 Å away) move by under 0.05 Å on average. At a charge of −1, with three unpaired electrons, its 4 nearest S (at first 2.15 Å away) move about 0.05 Å outwards. At a charge of +2, one S atom nearby moves 2.1 Å, into the empty site, and then has 3 S at 2.14 to 2.20 Å.", "At a charge of −2 or above, the vacancy's holes can bond the anions around it in many ways. So further starting structures brought those anions together, or moved one towards the empty site. The most promising new structures, if any, were also relaxed in r²SCAN, and count where it finds them clearly lower. A still lower one isn't ruled out. The spin isn't settled, since with one unpaired electron the charge of −1 lies only about 0.03 eV higher than with three.", "This method gives each carrier all of its band edge's move from r²SCAN to HSE06, or none of it, though a carrier may really take a part. Carriers that several atoms near the defect share are given none, which may leave the calculated state too low at a charge of +2, +1, 0, −1, −2 and −3. Carriers in a wide orbital are given all of it, which raises the calculated state by 0.8 eV at a charge of 0, and may be too much. So the energy at a charge of +2, 0, −1, −2 or −3 turns on that, and isn't settled. That leaves the list of stable charges, the formation energy in mid-gap and the levels (+2/−1), (−1/−2), (−2/−3) and (−3/−4) unsettled.", "At a charge of −3 the search for a trapped hole found one that is bound, but only 23% of it lies on its leading atom.", "With the Fermi level at the conduction-band bottom, Zn on Si's site and a distant vacancy of Zn together seem to cost less, so there this vacancy may turn into such a pair.", "With the Fermi level near enough to the conduction-band bottom its energy is below zero, so it would form until it had pushed the Fermi level back.", "The size correction reaches 4.3 eV, so the energy at a charge of −3 and −4 is less sure. Each charge's spin was chosen at a k-point that splits degenerate levels, and in PBEsol unless another came close there, so a higher one may be the true one. At a charge of +2 it has in effect become S on Si's site beside a vacancy of S. No barrier to that change was calculated, so a plain vacancy may persist, with other levels. Only the nearest neighbours are listed, so longer bonds may be left out. HSE06 often makes so wide a gap too narrow, by a few tenths of an eV or, in the widest, by over 2 eV, so levels may lie further from one edge or both than is given, and one just inside the true gap may be missed. The edges' error also passes into the formation energies of charged states, and of those with a shallow or localised carrier.", "Separate calculations, on this crystal or similar ones, suggest that, at a charge of 0, −1, −2, −3 or −4, the vacancy may have a lower structure than this search found, in which an atom of another element has left its own site for the empty one. So the values that this is estimated to change most aren't given, and others may be off by some tenths of an eV. The other values and notes are for the structures that were found, which may persist behind a barrier that wasn't calculated."]}, "run_times": {"this_property": ["Our DFT code, r²SCAN single point (16 atoms, 36 k-points): 18 s on 4 vCPUs (Intel Xeon Platinum 8488C).", "Our DFT code, HSE06 single point with band energies (16 atoms, 36 k-points, bands at 3 k-points): 1.7 min on 16 vCPUs (AMD EPYC).", "Our DFT code, r²SCAN single point with band energies (16 atoms, 64 k-points, bands at 4 k-points): 24 s on 4 vCPUs (AMD EPYC).", "Our DFT code, r²SCAN DFPT Γ-point phonons, permittivity and Born charges with their ground state (16 atoms, 54 k-points, further k-points of its own for the field's response): 7.7 min on 4 vCPUs (Intel Xeon Platinum 8259CL).", "pydefect, finite-size charge corrections, 75 runs: 2 to 3 s each on 4 vCPUs, summing to 3.1 min.", "Its runs, timed or not, include those on the perfect crystal, and any on an element, but not those behind its hull of competing phases."]}}